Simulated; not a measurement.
{"formula": "CaBi2Ta2O9", "space_group": "Cmc2_1", "property": "phonon spectrum", "method": {"name": "harmonic phonons by finite displacements in r²SCAN", "program": "The DFT code for the forces and phonopy 4.13 for the interpolation, with our own scripts for the force constants and sums", "known_error": "In our tests of r²SCAN on insulators without moments, the highest optical frequency at Γ, without any longitudinal shift, was typically 1.3% from the measured one (91 crystals) and the entropy at 298 K 1.2% (62), with nine in ten within about 6 and 4%, but one soft polar mode was 30% too low."}, "notes": ["The force constants are from frozen waves at 6 distinct wavevectors, on a superlattice that is at least 10 Å across.", "The LO–TO splitting is from Born charges and ε∞ found by perturbation theory with r²SCAN.", "The sums over the modes are given whether or not the crystal survives to each temperature, and leave out anharmonicity and thermal expansion.", "An instability between the calculated wavevectors could be missed, as could a weak one to a uniform strain.", "The Debye temperature is that of a Debye spectrum with the same mean frequency, and can lie far from the usual one, which rests on the sound waves.", "The dispersion's lines are in the reciprocal axes of the conventional cell, and run from Γ up to the wave that doubles the primitive cell. A point with * is interpolated, which is least sure for the lowest branches, and can make a real mode imaginary. At ζ = 0 the longitudinal modes have their shift for that direction.", "Wavevectors q are in the reciprocal axes of the conventional cell.", "The vibrations are calculated without spin–orbit coupling, which can shift them with such heavy atoms.", "The remaining notes are on the crystal's structure and ground state.", "With spin–orbit coupling a gap in r²SCAN is usually too narrow, so it needn't be nearer the real one than the gap without."], "caution": "The crystal's structure or ground state is in some doubt; see the notes after the results.", "structure": {"cell": {"a": 25.101, "b": 5.435, "c": 5.491}, "sites": [["Ca", "4a", 0, 0.2447, 0], ["Bi", "8b", 0.1989, 0.2213, 0.0418], ["Ta", "8b", 0.0815, 0.2525, 0.4659], ["O", "4a", 0, 0.3274, 0.4297], ["O", "8b", 0.0615, 0.0371, 0.7342], ["O", "8b", 0.0858, 0.4483, 0.1515], ["O", "8b", 0.1543, 0.1722, 0.4522], ["O", "8b", 0.251, 0.484, 0.2635]], "relaxed_in": "r²SCAN", "starting_structure": "a measured one from the Crystallography Open Database"}, "values": {"has_imaginary_modes": false, "highest_frequency_cm-1": 902, "optical_frequencies_at_gamma_cm-1": [40, 43, 51, 56, 72, 74, 74, 82, 86, 90, 107, 120, 135, 141, 145, 150, 153, 157, 158, 168, 172, 173, 179, 180, 187, 199, 199, 202, 217, 220, 224, 227, 233, 233, 243, 250, 251, 260, 261, 262, 268, 272, 286, 292, 308, 318, 320, 322, 328, 328, 340, 348, 358, 365, 383, 385, 433, 441, 445, 452, 456, 458, 463, 471, 488, 504, 530, 557, 568, 576, 590, 593, 630, 640, 642, 651, 658, 766, 786, 899, 902], "frequencies_at_zone_boundary_cm-1": {"q = (1, 0, 0)": [25, 29, 30, 38, 51, 54, 62, 65, 73, 79, 83, 84, 97, 107, 125, 139, 140, 147, 152, 154, 157, 158, 169, 174, 178, 178, 189, 194, 199, 200, 212, 213, 222, 222, 224, 232, 238, 243, 245, 255, 255, 266, 268, 270, 272, 289, 292, 311, 314, 320, 328, 341, 341, 344, 348, 362, 368, 389, 432, 441, 442, 445, 455, 458, 459, 463, 472, 484, 537, 557, 568, 575, 585, 590, 593, 637, 645, 649, 658, 720, 786, 787, 899, 902], "q = (0, 0, 1/2)": [40, 40, 59, 59, 79, 79, 79, 79, 100, 100, 111, 111, 123, 123, 129, 129, 135, 135, 138, 138, 152, 152, 154, 154, 180, 180, 190, 190, 205, 205, 211, 211, 228, 228, 238, 238, 259, 259, 264, 264, 265, 265, 281, 281, 305, 305, 315, 315, 325, 325, 345, 345, 368, 368, 391, 391, 405, 405, 408, 408, 428, 428, 435, 435, 473, 473, 493, 493, 513, 513, 546, 546, 610, 610, 624, 624, 651, 651, 663, 663, 854, 854, 861, 861], "q = (1/2, 1/2, 0)": [44, 48, 52, 55, 70, 76, 83, 87, 92, 103, 108, 108, 116, 120, 120, 132, 134, 137, 139, 149, 150, 154, 159, 160, 172, 177, 183, 199, 212, 216, 218, 223, 223, 227, 238, 246, 247, 256, 265, 269, 275, 277, 278, 286, 293, 296, 308, 318, 328, 331, 338, 348, 356, 358, 386, 387, 395, 398, 403, 406, 413, 416, 458, 460, 462, 464, 475, 489, 519, 530, 550, 551, 591, 618, 634, 635, 635, 640, 676, 676, 835, 840, 873, 881], "q = (1, 0, 1/2)": [46, 46, 59, 59, 69, 69, 86, 86, 107, 107, 108, 108, 122, 122, 131, 131, 133, 133, 138, 138, 149, 149, 155, 155, 177, 177, 193, 193, 200, 200, 216, 216, 236, 236, 241, 241, 252, 252, 260, 260, 271, 271, 278, 278, 293, 293, 320, 320, 320, 320, 358, 358, 363, 363, 394, 394, 399, 399, 414, 414, 421, 421, 440, 440, 475, 475, 480, 480, 533, 533, 537, 537, 610, 610, 624, 624, 651, 651, 663, 663, 854, 854, 861, 861], "q = (1/2, 1/2, 1/2)": [46, 46, 47, 47, 72, 72, 74, 74, 83, 83, 90, 90, 112, 112, 119, 119, 135, 135, 145, 145, 149, 149, 160, 160, 182, 182, 184, 184, 188, 188, 224, 224, 231, 231, 241, 241, 249, 249, 292, 292, 295, 295, 315, 315, 326, 326, 348, 348, 349, 349, 356, 356, 370, 370, 382, 382, 394, 394, 401, 401, 436, 436, 438, 438, 490, 490, 492, 492, 502, 502, 529, 529, 556, 556, 577, 577, 656, 656, 659, 659, 859, 859, 861, 861]}, "dispersion_cm-1": {"(ζ, 0, 0)": {"ζ = 0": [0, 0, 0, 40, 43, 51, 68, 74, 74, 78, 82, 90, 103, 107, 120, 135, 141, 145, 152, 153, 157, 164, 168, 172, 173, 180, 187, 199, 199, 202, 208, 217, 220, 225, 227, 233, 236, 244, 250, 251, 260, 261, 266, 268, 272, 290, 292, 308, 318, 320, 322, 328, 340, 348, 358, 365, 372, 383, 433, 441, 442, 445, 456, 458, 459, 463, 471, 488, 530, 557, 568, 576, 585, 590, 593, 640, 642, 649, 657, 720, 786, 787, 899, 902], "ζ = 1/2*": [16, 19, 25, 41, 41, 52, 68, 68, 76, 80, 83, 84, 98, 107, 129, 129, 142, 149, 150, 153, 157, 161, 169, 173, 175, 180, 188, 197, 199, 201, 209, 216, 218, 224, 230, 230, 236, 244, 245, 254, 258, 264, 267, 268, 272, 289, 292, 309, 317, 319, 326, 332, 341, 348, 354, 364, 369, 387, 432, 441, 442, 445, 455, 458, 459, 463, 471, 486, 534, 557, 568, 575, 585, 590, 593, 638, 644, 649, 658, 720, 786, 787, 899, 902], "ζ = 1": [25, 29, 30, 38, 51, 54, 62, 65, 73, 79, 83, 84, 97, 107, 125, 139, 140, 147, 152, 154, 157, 158, 169, 174, 178, 178, 189, 194, 199, 200, 212, 213, 222, 222, 224, 232, 238, 243, 245, 255, 255, 266, 268, 270, 272, 289, 292, 311, 314, 320, 328, 341, 341, 344, 348, 362, 368, 389, 432, 441, 442, 445, 455, 458, 459, 463, 472, 484, 537, 557, 568, 575, 585, 590, 593, 637, 645, 649, 658, 720, 786, 787, 899, 902]}, "(0, ζ, 0)": {"ζ = 0": [0, 0, 0, 40, 50, 51, 56, 72, 74, 78, 82, 86, 90, 107, 120, 135, 141, 148, 150, 153, 158, 160, 172, 173, 173, 179, 183, 187, 199, 199, 202, 220, 224, 227, 233, 233, 243, 249, 250, 258, 260, 262, 268, 268, 286, 292, 308, 315, 318, 320, 328, 328, 339, 348, 358, 365, 383, 385, 412, 441, 445, 451, 452, 458, 463, 470, 478, 488, 504, 531, 557, 568, 576, 590, 630, 635, 642, 651, 657, 756, 766, 786, 900, 902], "ζ = 1/2*": [43, 49, 51, 56, 70, 76, 82, 87, 92, 105, 107, 109, 116, 120, 121, 132, 133, 136, 140, 146, 152, 154, 159, 160, 170, 178, 184, 199, 211, 216, 218, 223, 225, 226, 238, 246, 247, 256, 266, 268, 275, 277, 279, 284, 293, 300, 306, 318, 327, 332, 340, 346, 356, 358, 386, 386, 395, 398, 403, 406, 413, 417, 459, 460, 462, 463, 476, 490, 517, 532, 551, 551, 591, 618, 633, 635, 635, 640, 676, 677, 835, 840, 873, 881], "ζ = 1": [25, 29, 30, 38, 51, 54, 62, 65, 73, 79, 83, 84, 97, 107, 125, 139, 140, 147, 152, 154, 157, 158, 169, 174, 178, 178, 189, 194, 199, 200, 212, 213, 222, 222, 224, 232, 238, 243, 245, 255, 255, 266, 268, 270, 272, 289, 292, 311, 314, 320, 328, 341, 341, 344, 348, 362, 368, 389, 432, 441, 442, 445, 455, 458, 459, 463, 472, 484, 537, 557, 568, 575, 585, 590, 593, 637, 645, 649, 658, 720, 786, 787, 899, 902]}, "(0, 0, ζ)": {"ζ = 0": [0, 0, 0, 43, 47, 51, 56, 72, 74, 74, 82, 86, 90, 107, 123, 135, 145, 150, 152, 153, 157, 158, 168, 173, 177, 179, 180, 195, 199, 202, 212, 217, 224, 224, 233, 233, 243, 250, 250, 251, 261, 262, 268, 272, 278, 286, 308, 311, 320, 322, 328, 328, 340, 344, 348, 365, 383, 385, 433, 439, 445, 452, 456, 457, 458, 465, 471, 488, 504, 530, 557, 568, 576, 593, 630, 640, 642, 651, 654, 742, 766, 787, 899, 902], "ζ = 1/4*": [34, 39, 43, 56, 62, 65, 76, 78, 79, 84, 91, 99, 107, 112, 128, 132, 138, 140, 142, 148, 153, 153, 163, 168, 176, 183, 192, 193, 197, 208, 219, 220, 220, 222, 234, 241, 242, 253, 257, 261, 268, 271, 274, 280, 291, 311, 311, 312, 318, 323, 334, 335, 342, 356, 364, 376, 380, 392, 425, 436, 436, 444, 447, 450, 456, 476, 478, 499, 506, 518, 555, 555, 584, 601, 631, 645, 645, 646, 654, 704, 794, 818, 890, 893], "ζ = 1/2": [40, 40, 59, 59, 79, 79, 79, 79, 100, 100, 111, 111, 123, 123, 129, 129, 135, 135, 138, 138, 152, 152, 154, 154, 180, 180, 190, 190, 205, 205, 211, 211, 228, 228, 238, 238, 259, 259, 264, 264, 265, 265, 281, 281, 305, 305, 315, 315, 325, 325, 345, 345, 368, 368, 391, 391, 405, 405, 408, 408, 428, 428, 435, 435, 473, 473, 493, 493, 513, 513, 546, 546, 610, 610, 624, 624, 651, 651, 663, 663, 854, 854, 861, 861]}}, "density_of_states": {"bin_width_cm-1": 50, "percent_of_modes": [3, 10, 12, 10, 10, 9, 9, 7, 7, 6, 4, 3, 4, 3, 0, 0, 2, 3, 0]}, "mean_frequency_cm-1": 323, "mean_frequency_by_element_cm-1": {"Ca": 219, "Bi": 101, "Ta": 181, "O": 416}, "debye_temperature_of_the_mean_frequency_K": 620, "widest_gap_cm-1": 10, "branch_groups": [{"branches": 80, "range_cm-1": [0, 756], "kinetic_energy_percent": {"O": 63, "Bi": 15, "Ta": 15}}, {"branches": 4, "range_cm-1": [766, 902], "kinetic_energy_percent": {"O": 98}}], "zero_point_energy_meV_per_atom": 60.1, "vibrational_free_energy_meV_per_atom": {"50 K": 60, "100 K": 57, "200 K": 46, "298 K": 26, "600 K": -72, "1000 K": -257}, "vibrational_entropy_J_per_K_mol_atoms": {"50 K": 2.2, "100 K": 6.7, "200 K": 15.6, "298 K": 22.9, "600 K": 38.2, "1000 K": 50.4}, "isochoric_heat_capacity_J_per_K_mol_atoms": {"50 K": 4.1, "100 K": 9.4, "200 K": 16.4, "298 K": 19.8, "600 K": 23.3, "1000 K": 24.3}, "isochoric_specific_heat_at_298_K_J_per_g_K": 0.288, "mean_on_site_force_constant_N_per_m": {"Ca": 126, "Bi": 189, "Ta": 510, "O": 198}, "rms_displacement_along_one_axis_at_298_K_Å": {"Ca": 0.079, "Bi": 0.089, "Ta": 0.057, "O": 0.087}, "rms_displacement_along_one_axis_at_0_K_Å": {"Ca": 0.047, "Bi": 0.033, "Ta": 0.027, "O": 0.058}, "rms_displacement_by_axis_at_298_K_Å": {"Ca": {"a": 0.082, "b": 0.078, "c": 0.079}, "Bi": {"a": 0.089, "b": 0.085, "c": 0.092}, "Ta": {"a": 0.062, "b": 0.055, "c": 0.055}, "O": {"a": 0.086, "b": 0.085, "c": 0.09}}}, "ground_state": {"method": "r²SCAN", "program": "dft", "energy_above_hull_meV_per_atom": 0, "magnetic_order": "none"}, "notes_on_the_results": {"notes": ["The optical frequencies at Γ are without the shift of the longitudinal modes, which takes none above the highest.", "The zone's boundary is listed only where a wave doubles the cell. The softest mode there has 88% of its kinetic energy on Bi, and moves the atoms mostly along c. Bi moves furthest.", "The remaining notes are on the crystal's structure and ground state.", "Learned potentials relaxed some other structures of this formula and put them higher, and DFT didn't calculate them, so one may still be lower.", "Without spin–orbit coupling, a wide gap in r²SCAN of an oxide of Bi is typically within about 10% of the measured edge of absorption."]}, "run_times": {"this_property": ["r²SCAN single point (28 atoms, 72 k-points): 81 s on 4 vCPUs (AMD EPYC).", "r²SCAN single point, 195 runs: from 23 s (28 atoms, 72 k-points) to 3.7 min (56 atoms, 36 k-points) on 16 vCPUs, summing to 3.8 h.", "r²SCAN DFPT permittivity and Born charges with their ground state (28 atoms, 36 k-points, further k-points of its own for the field's response): 3.2 min on 4 vCPUs (Intel Xeon Platinum 8488C).", "phonopy, phonon spectrum and thermal properties from given force constants (28 atoms): 7 s on 4 vCPUs (AMD EPYC).", "phonopy, phonon density of states from given force constants (28 atoms): 3 s on 4 vCPUs (AMD EPYC).", "phonopy, phonon dispersion from given force constants (28 atoms): 2 s on 4 vCPUs (AMD EPYC).", "Together these used 61 vCPU-hours."]}}